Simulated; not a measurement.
{"formula": "Pt5Zn2Ge", "space_group": "Pbam", "property": "orbital make-up of the electronic states", "method": {"name": "r²SCAN, with Löwdin's projections of the states", "program": "our DFT code", "known_error": "In our tests on 61 crystals, our DFT code and VASP agreed within 0.05 eV on a centre and 1 point on a share nine times in ten, but another choice of orbitals often changes a share by 10 to 60% of itself, and typically moves a centre by 0.1 eV, or by 0.3 for an early metal's d and 0.7 for a metal's p."}, "notes": ["Our DFT code projects the states on free atoms' orbitals, made orthogonal by Löwdin's method, and our own script averages over energy, so counts and shares are approximate.", "A shell's centre is the mean energy of the middle 80% of its filled states, over all its element's atoms, and its marks are the means around their 10% and 90% points. Its count includes its share of the bonds, so a formally empty shell has one too.", "In our tests against measurement (in arXiv:1505.05245 and arXiv:2007.11150), r²SCAN put the d states of Zn and Cd 1.6 to 3.2 eV too high.", "Energies are from the Fermi level, and states are counted down to −12 eV, or −17 for Zn 3d, Ge 4s and Ge 4p. A shell may have gaps between its marks, so its centre is a mean and needn't be a level. Weight in a distant band can pull a mark far out, and the centre too.", "Densities of states are of both spins, and are converged to about 5%, except beside narrow peaks and in dips. Those at the Fermi level are averaged over about 0.1 eV, so beside a steep edge they take in its tail.", "The rest of the states lies in shells that aren't named, such as most elements' outer s, or in no orbital, as between the atoms. Most metals' empty p shells aren't projected on, so their neighbours' counts and shares take in part of that weight.", "These states are calculated without spin–orbit coupling, which would split Pt 5d."], "values": {"filled_shells": {"Pt 5d": {"electrons_per_atom": 9.2, "centre_eV": -3.5, "lower_mark_eV": -6.2, "upper_mark_eV": -1.4}, "Zn 3d": {"electrons_per_atom": 10.0, "centre_eV": -7.39, "lower_mark_eV": -7.8, "upper_mark_eV": -6.1}, "Ge 4s": {"electrons_per_atom": 1.4, "centre_eV": -10.17, "lower_mark_eV": -11.7, "upper_mark_eV": -3.5}, "Ge 4p": {"electrons_per_atom": 3.0, "centre_eV": -5.16, "lower_mark_eV": -8.1, "upper_mark_eV": -1.2}}, "states_at_the_fermi_level_per_eV_per_atom": 0.16, "mean_states_per_eV_per_atom_in_ranges_from_the_fermi_level": {"−1.5 to 0 eV": 0.53, "−0.3 to 0 eV": 0.2, "0 to 0.3 eV": 0.14, "0 to 1.5 eV": 0.3}, "shares_at_the_fermi_level_percent": {"Pt 5d": 52, "Ge 4p": 13, "Ge 4s": 2, "Zn 3d": 1, "the rest": 32}, "states_at_the_fermi_level_per_eV_per_atom_of_its_element": {"Pt 5d": 0.13, "Zn 3d": 0.004, "Ge 4s": 0.029, "Ge 4p": 0.16}}, "structure": {"cell": {"a": 5.519, "b": 10.621, "c": 4.004}, "sites": [["Pt", "2a", 0, 0, 0], ["Pt", "4g", 0.0717, 0.2645, 0], ["Pt", "4h", 0.1959, 0.6049, 0.5], ["Zn", "4h", 0.1658, 0.8556, 0.5], ["Ge", "2c", 0, 0.5, 0]], "relaxed_in": "r²SCAN", "starting_structure": "a calculated one from the Alexandria database"}, "ground_state": {"method": "r²SCAN", "program": "our DFT code", "energy_above_hull_meV_per_atom": 0, "magnetic_order": "none"}, "notes_on_the_results": {"notes": ["Within 1.5 eV of the Fermi level the density of states, per eV and atom and averaged over about 0.1 eV, is highest (1.06) at the lower end of that range. Within 1.5 eV of the Fermi level it is lowest (0.13) at +0.15 eV."]}, "run_times": {"this_property": ["Our DFT code, r²SCAN single point with density of states (16 atoms, 252 k-points, 1,344-point k-mesh for the density of states): 51 s on 16 vCPUs (AMD EPYC)."]}}